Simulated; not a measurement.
{"formula": "Tl2SiS3", "space_group": "P-1", "property": "relaxed structure and formation energy", "method": {"name": "r²SCAN+rVV10", "program": "our DFT code", "known_error": "On compounds with a large volume per atom in our tests, it missed measured formation enthalpies by 0.06 eV per atom and volumes by 1.7% on average. Its competing phases and elements may have used any of our builds. Put on one zero, their energies agreed within 0.13 meV per atom in nine of ten, but about one magnetic run in fifty ended in another state."}, "notes": ["A learned potential took the relaxation's first steps, and DFT finished it. No distortion of lower symmetry was looked for, except any that an order of spins or orbitals brings, so the crystal may be unstable against one.", "The values with spin–orbit coupling rest on a further run, with no atom moved. All the others leave it out. In our tests on six compounds, our DFT code and VASP differed by 0.01 eV per atom on average in the coupling's effect on the formation energy.", "The hull is built from a list of measured and predicted phases of these elements, in the same method. Most of those were relaxed by a learned potential and then loosely by DFT, which in a few left the potential's cell as it was.", "Without spin–orbit coupling, which lowers free atoms of Tl, Pb, Bi and Po, the cohesive energy is too high.", "A label such as Tl1 counts that element's sites, in the structure's order.", "The formation energy is relative to hcp Tl, diamond Si and orthorhombic S₈.", "The gap in r²SCAN+rVV10 is typically 20 to 30% too narrow, by our tests.", "With spin–orbit coupling a gap in r²SCAN+rVV10 is usually too narrow, so it needn't be nearer the real one than the gap without."], "caution": "Some of these results are doubtful; see the notes after them.", "structure": {"cell": {"a": 6.549, "b": 6.681, "c": 8.328, "alpha": 68.2, "beta": 90.86, "gamma": 68.52}, "sites": [["Tl", "2i", 0.0592, 0.1115, 0.1713], ["Tl", "2i", 0.3112, 0.2574, 0.6098], ["Si", "2i", 0.4538, 0.4318, 0.1789], ["S", "2i", 0.1277, 0.5076, 0.2269], ["S", "2i", 0.2996, 0.7474, 0.5977], ["S", "2i", 0.479, 0.7511, 0.9962]], "relaxed_in": "r²SCAN+rVV10", "before_relaxation": {"source": "a calculated one from the Materials Project", "space_group": "P-1", "cell": {"a": 6.724, "b": 6.795, "c": 8.392, "alpha": 67.89, "beta": 89.91, "gamma": 68.23}, "sites": [["Tl", "2i", 0.0521, 0.1217, 0.1722], ["Tl", "2i", 0.3131, 0.264, 0.6106], ["Si", "2i", 0.4529, 0.4319, 0.1777], ["S", "2i", 0.1353, 0.5028, 0.2285], ["S", "2i", 0.3086, 0.7409, 0.6022], ["S", "2i", 0.4752, 0.7484, 0.9956]]}}, "values": {"formation_energy_eV_per_atom": -0.691, "energy_above_hull_meV_per_atom": 0, "cohesive_energy_eV_per_atom": 3.82, "band_gap_eV": 2.24, "gap_is_direct": false, "least_direct_gap_eV": 2.39, "density_g_per_cm3": 5.71, "volume_Å3_per_atom": 25.83, "magnetic_order": "none", "formation_energy_with_spin_orbit_eV_per_atom": -0.641, "band_gap_with_spin_orbit_eV": 2.11, "least_direct_gap_with_spin_orbit_eV": 2.22, "dimensions_of_bonding": 3, "is_polar": false, "nearest_neighbours_Å": {"Si–S": 2.08, "Tl–S": 2.98}, "neighbours": {"Tl1": "8 S at 3.03 to 3.74 Å [1 more S at 4.26 Å]", "Tl2": "7 S at 2.98 to 3.51 Å", "Si": "4 S (1 at 2.08, 1 at 2.09 and 2 at 2.18 Å) [SiS₄ tetrahedron, angles 96 to 115°]", "S1": "1 Si at 2.09 Å and 4 Tl at 2.98 to 3.31 Å", "S2": "1 Si at 2.08 Å and 5 Tl at 3.10 to 3.47 Å", "S3": "2 Si at 2.18 Å (84° apart) and 5 Tl at 3.43 to 3.66 Å"}, "shortest_distances_of_other_pairs_Å": {"Si–Si": 2.92, "Tl–Si": 3.59, "Tl–Tl": 3.86}, "lowest_mixture_of_other_formulas": [{"formula": "Tl4SiS4", "space_group": "Cc", "share_of_atoms": 0.5, "formation_energy_eV_per_atom": -0.626, "structure_is_from": "the Materials Project"}, {"formula": "Tl2Si2S5", "space_group": "C2/c", "share_of_atoms": 0.5, "formation_energy_eV_per_atom": -0.734, "structure_is_from": "OQMD"}], "energy_above_that_mixture_meV_per_atom": -11}, "measured": ["Measured: band gap 2.6 eV.", "Measured: density 5.62 g/cm³ (triclinic, experimental density).", "Measured: density 5.57 g/cm³ (triclinic, calculated from lattice parameters, X-ray)."], "notes_on_the_results": {"notes": ["Through its 8 S, Tl1 shares faces with 4 Tl, edges with 6 Tl and 4 Si, and corners with 7 Tl and 3 Si. Through its 7 S, Tl2 shares faces with 3 Tl, edges with 7 Tl and 3 Si, and corners with 5 Tl and 3 Si. Through its 4 S, Si shares edges with 7 Tl and 1 Si, and corners with 6 Tl.", "Learned potentials relaxed some other structures of this formula and put them higher, and DFT didn't calculate them, so one may still be lower. The nearest is in space group C2/m, and is estimated to lie about 40 meV per atom higher.", "The relaxed crystal is itself among the listed phases, one from the Materials Project, and the Materials Project or the COD lists a sample in its space group.", "No moments survive from a start with parallel spins.", "The band gap is indirect, from a point near k = (0.38, 0.59, 0.01) to a point near k = (0.18, −0.1, 0.38). The least direct gap lies at a point near k = (0.35, 0.61, 0.05). Here k is in the reciprocal axes of the conventional cell."]}, "run_times": {"relaxation_and_ground_state": ["Our DFT code, r²SCAN+rVV10 single point (12 atoms, 36 k-points, spin-polarised): 7 s on 16 vCPUs (AMD EPYC).", "Our DFT code, r²SCAN+rVV10 single point (12 atoms, 3×3×3 k-mesh): 11 s on 4 vCPUs (AMD EPYC).", "Our DFT code, r²SCAN+rVV10 relaxation, 2 runs (12 atoms): 12 s (120 k-points, 2 steps) and 14 s (36 k-points, 10 steps) on 16 vCPUs (AMD EPYC).", "Our DFT code, r²SCAN+rVV10 single point with band energies, 4 runs (12 atoms, 36 k-points): from 6 s (bands at 53 k-points) to 11 s (bands at 102 k-points) on 16 vCPUs (AMD EPYC), summing to 32 s.", "Our DFT code, r²SCAN+rVV10+SOC single point with band energies, 2 runs (12 atoms, 3×3×3 k-mesh): 10 s (bands at 16 k-points) and 12 s (with a search for the band edges over many further k-points) on 16 vCPUs (AMD EPYC).", "Together these used 24 vCPU-minutes."]}}